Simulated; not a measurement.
{"formula": "MnRhGa2", "space_group": "P4/mmm", "property": "plasma frequency and Fermi velocity", "method": {"name": "r²SCAN", "program": "The DFT code and BoltzTraP2 26.3.1", "known_error": "In our tests on 28 metals, its plasma frequencies missed the measured ones by 13% in the median and were mostly too high, most of all in the magnets Fe and FeSn, at 1.7 and 2.6 times the measured."}, "notes": ["BoltzTraP2 interpolated the bands from 324 irreducible k-points. The sums over the Fermi surface are at 300 K, without spin–orbit coupling. The plasma frequency is Drude's, unscreened. All electrons are taken to have one mean free path λ, which isn't calculated. Correlations that make electrons heavier are left out.", "These are the figures of the magnetic order that is given, and can change much with that order.", "The remaining notes are on the crystal's structure and ground state.", "r²SCAN can give a metal moments that are too large, or that the real one lacks, and can choose the wrong order."], "structure": {"cell": {"a": 2.893, "c": 6.579}, "sites": [["Mn", "1a", 0, 0, 0], ["Rh", "1b", 0, 0, 0.5], ["Ga", "2h", 0.5, 0.5, 0.2586]], "relaxed_in": "r²SCAN", "starting_structure": "a calculated one from the Alexandria database"}, "values": {"plasma_frequency_eV": 5.46, "rms_fermi_velocity_1e5_m_per_s": 6.54, "resistivity_times_mean_free_path_1e-16_ohm_m2": 11.7, "lowest_plasma_frequency_eV": 4.85, "highest_plasma_frequency_eV": 6.51, "resistivity_times_mean_free_path_along_best_axis_1e-16_ohm_m2": 8.9, "resistivity_times_mean_free_path_along_worst_axis_1e-16_ohm_m2": 14.0, "spin_polarisation_of_current_percent": 17}, "ground_state": {"method": "r²SCAN", "program": "dft", "energy_above_hull_meV_per_atom": 66, "magnetic_order": "ferromagnetic"}, "notes_on_the_results": {"notes": ["The plasma frequency is 4.85 eV in the ab plane and 6.51 along c, with a root mean square of 5.46.", "The resistivity times λ is 14.0 × 10⁻¹⁶ Ω m² in the ab plane and 8.90 along c, with a harmonic mean of 11.7.", "The mean plasma frequency is 4.19 eV for the majority spin and 3.51 eV for the minority spin, which add in squares. In these sums the two spins have 0.13 and 0.24 states per eV and atom, with root-mean-square velocities of 8.44 and 5.22 × 10⁵ m/s. With one relaxation time, the current's spin polarisation is 17%, in favour of the majority spin."]}, "run_times": {"this_property": ["r²SCAN single point with band energies, 3 runs (4 atoms, 4,096 k-points, spin-polarised): from 11 s (bands at 320 k-points) to 12 s (bands at 324 k-points) on 16 vCPUs (AMD EPYC), summing to 35 s.", "BoltzTraP2, band interpolation and Boltzmann transport, 2 runs (4 atoms, 9 bands): 16 s (126 irreducible k-points) and 18 s (324 irreducible k-points) on 4 vCPUs (Intel Xeon).", "Together these used 12 vCPU-minutes."]}}